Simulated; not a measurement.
{"formula": "CsLu7Se11", "space_group": "Cmce", "property": "the gap and the moments in HISS, a hybrid with two range separations", "method": {"name": "a middle-range hybrid, starting from the crystal as relaxed in r²SCAN+rVV10", "program": "dft", "run_in": "HISS", "in_general": "HISS has exact exchange only at middle range (Lucero et al., 2012). Spin–orbit coupling and zero-point motion are left out. Allowing for those, in our tests it usually beat HSE06 in main-group semiconductors above 1.5 eV (tetrahedral ones mostly within 0.3), copper and silver halides, and wide-gap ionic crystals, though there it stays too narrow. Narrower gaps were too wide, and transition-metal oxides' by up to 3 eV. The DFT code gives the levels and the moments, and our own scripts find the band edges among them.", "caveats": ["The authors of HISS fitted its three parameters partly to the band gaps of a small set of solids, and this crystal may have been among them."]}, "notes": ["The DFT code calculated the crystal as relaxed in r²SCAN+rVV10, with no atom moved, in HISS, which has exact exchange only at middle range, on PBE: at most 36%, where two electrons are 0.8 Å apart, and none where they meet or are far apart."], "values": {"band_gap_by_HISS_in_eV": 2.61, "excess_of_the_least_direct_gap_over_the_band_gap_by_HISS_in_eV": 0.12}, "structure": {"cell": {"a": 15.807, "b": 13.809, "c": 19.452}, "sites": [["Cs", "8f", 0, 0.0863, 0.094], ["Lu", "8c", 0.25, 0.25, 0], ["Lu", "8d", 0.375, 0, 0], ["Lu", "8f", 0, 0.0945, 0.675], ["Lu", "16g", 0.1266, 0.1741, 0.3284], ["Lu", "16g", 0.2458, 0.0817, 0.8404], ["Se", "8e", 0.25, 0.2597, 0.25], ["Se", "8f", 0, 0.0763, 0.4111], ["Se", "8f", 0, 0.2382, 0.2463], ["Se", "16g", 0.1243, 0.1639, 0.582], ["Se", "16g", 0.1261, 0.1702, 0.9174], ["Se", "16g", 0.1286, 0.0012, 0.7469], ["Se", "16g", 0.2471, 0.0858, 0.4171]], "relaxed_in": "r²SCAN+rVV10", "starting_structure": "a measured one from the Crystallography Open Database"}, "notes_on_the_results": {"notes": ["Band gap (HISS): 2.61 eV, indirect, from Γ to the zone-boundary point k = (1, 0, 0). The least direct gap is 2.73 eV, at the zone-boundary point k = (1, 0, 0). r²SCAN+rVV10's own gap is 1.77 eV, and its least direct gap is 1.89 eV. Here k is in the reciprocal axes of the conventional cell."]}, "run_times": {"this_calculation": ["HISS single point (76 atoms, 4 k-points): 2.8 h on 32 vCPUs (Intel Xeon)."]}}